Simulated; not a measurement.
{"material": "P6₃/mmc Ti(10-10) on P6₃/mmc Mg(10-11)", "family": "joints between two conductors", "design": {"substrate": "Mg", "film": "Ti", "fit": 1}, "method": "One abrupt interface between two stoichiometric slabs in vacuum, at 0 K, with the film strained to the substrate. Indices are on the axes of each space group's standard setting. Each crystal was relaxed beforehand in r²SCAN+rVV10 in VASP. The learned potential PET-MAD ranked its faces and endings, and with D3 chose the arrangement, and but for magnetic metals and some other magnets set the film's thinning and inner displacements and each slab's far face, which DFT holds as they are. r²SCAN+rVV10 in our DFT code (PAW, 480 eV, dipole correction) relaxed up to 6 Å on each side of the interface, and the same atoms of each slab alone, for up to three pairs of endings. The values are those of the pair with the highest work of separation less the cost of its two cuts, which is the potential's less what the bare slabs gain in DFT.", "check_against_measurements": {"summary": "The works were compared with published values for 30 pairs. The 6 pairs of solid elements, whose values rest on estimated surface energies, were 0.27 J/m² off (root mean square), but the 24 of a metal on a carbide, nitride or boride, mostly measured as liquid drops and then raised by 28% (the median by which the solid metals' calculated surface energies exceed their liquids' measured surface tensions), were 1.3 J/m² too high on average, and their differences hardly beat predicting none (1.15 against 1.26 J/m²). The work functions of 41 faces, nearly all of elements, were 0.31 eV off, and 0.11 eV too low on average. Works between other compounds, and the distance, are unchecked. About a fifth of the library was added after this comparison: most of its magnets, ordered alloys and semimetals, every crystal of over 24 atoms, and those with Pr, Nd or a noble gas.", "properties": {"work of separation": {"bar": "missed, with an error in a change of 1.18 J/m², against a bar of 0.45 and 1.44 for predicting no change", "least_change_taken_as_resolved": "1.45 J/m²"}, "contact potential": {"bar": "missed, with an error in a change of 0.41 eV, against a bar of 0.30 and 0.82 for predicting no change", "least_change_taken_as_resolved": "0.45 eV"}}}, "warnings": ["Nothing tests how far the two crystals would react in time, or whether this interface could be grown. Other faces, endings or oxygen contents can give very different values."], "substrate": {"formula": "Mg", "space_group": "P6_3/mmc", "lattice_lengths_A": [3.142, 3.142, 5.236], "face": "(10-11)", "cells_in_the_ending": 1, "outer_planes_before_relaxing": "Mg, Mg at 0.4 Å, Mg at 2.4 Å, Mg at 2.8 Å", "bare_work_function_eV": 3.83}, "film": {"formula": "Ti", "space_group": "P6_3/mmc", "lattice_lengths_A": [2.93, 2.93, 4.638], "face": "(10-10)", "cells_in_the_ending": 1, "outer_planes_before_relaxing": "Ti, Ti at 0.8 Å, Ti at 2.5 Å", "note": "The lattice lengths are the unstrained crystal's, and the bare levels the strained film's.", "bare_work_function_eV": 4.04}, "fit": "4 cells of Ti(10-10) on 3 of Mg(10-11), with [2-423] along [1-10-1], in 55.6 Å² and 70 atoms; the film is strained by +1.6% and +0.7% in the plane and −0.9% along its normal", "values": {"work_of_separation_J_per_m2": 2.56, "shortest_distance_across_A": 2.84, "contact_potential_eV": 0.21}, "standard_errors": {}, "definitions": {"work_of_separation_J_per_m2": "The energy to part the interface into two relaxed slabs, with the film still strained.", "shortest_distance_across_A": "The shortest distance between an atom of the substrate and one of the film.", "contact_potential_eV": "The film's work function less the substrate's, on the bare faces that join."}, "search": ["the learned potential PET-MAD, with D3's dispersion, relaxed 32 placings, and has a work of separation of 2.72 J/m² for this one", "Mg ends, before relaxing and in one cell of its face, in Mg, Mg at 0.4 Å, Mg at 2.4 Å, Mg at 2.8 Å", "Ti ends, before relaxing and in one cell of its face, in Ti, Ti at 0.8 Å, Ti at 2.5 Å"], "other_endings": [], "bonding": "shortest distance across 2.84 Å (Ti–Mg, the film's atom first); contacts within 1.17 times their covalent radii and 0.7 Å of both atoms' shortest: Ti–Mg 39.6 per nm² at 2.84–3.42 Å", "structure": {"cell_A": [[-4.713, -5.901, 0.0], [4.713, -5.901, 0.0], [0.0, 0.0, 35.84]], "symbols": "Mg Mg Mg Mg Mg Mg Mg Mg Mg Mg Mg Mg Mg Mg Mg Mg Mg Mg Mg Mg Mg Mg Mg Mg Mg Mg Mg Mg Mg Mg Ti Ti Ti Ti Ti Ti Ti Ti Ti Ti Ti Ti Ti Ti Ti Ti Ti Ti Ti Ti Ti Ti Ti Ti Ti Ti Ti Ti Ti Ti Ti Ti Ti Ti Ti Ti Ti Ti Ti Ti", "substrate_atoms": 30, "positions_from_the_learned_potential_A": [[-1.57, -4.4, 6.61], [3.15, -7.12, 6.95], [0.0, -3.07, 8.99], [-1.57, -5.81, 9.41], [3.14, -7.67, 11.42], [-0.0, -4.51, 11.82], [-0.03, -0.42, 13.84], [-1.57, -3.22, 14.12], [-0.02, -4.97, 16.25], [-0.07, -1.93, 16.45], [1.57, -4.4, 6.61], [-3.14, -7.12, 6.95], [-1.57, -8.97, 8.99], [1.57, -5.81, 9.41], [-3.14, -7.67, 11.42], [3.14, -4.51, 11.82], [-1.57, -6.38, 13.87], [1.62, -3.21, 14.28], [3.14, -5.06, 16.7], [-1.57, -7.66, 16.79], [0.0, -10.3, 6.61], [0.0, -7.12, 6.95], [1.57, -8.97, 8.99], [0.0, -11.72, 9.41], [0.0, -7.67, 11.42], [-3.14, -4.51, 11.82], [1.59, -6.32, 13.84], [-0.05, -9.11, 14.28], [-3.13, -4.98, 16.25], [1.64, -7.83, 16.45], [-1.58, -4.89, 29.23], [0.78, -6.38, 28.46], [-1.58, -6.36, 26.88], [0.78, -7.84, 26.09], [-1.57, -4.88, 24.39], [0.79, -6.36, 23.57], [-1.58, -6.38, 21.93], [0.86, -7.84, 21.07], [-1.57, -4.75, 19.08], [0.77, -6.35, 18.74], [3.13, -7.85, 29.23], [0.78, -3.43, 28.46], [-1.58, -3.41, 26.88], [0.78, -4.89, 26.09], [3.14, -7.83, 24.39], [0.79, -3.41, 23.57], [-1.57, -3.4, 21.9], [0.68, -4.87, 21.05], [-1.57, -2.06, 19.22], [1.16, -3.44, 18.66], [3.13, -4.89, 29.23], [-3.93, -6.38, 28.46], [3.13, -6.36, 26.88], [0.78, -1.94, 26.09], [3.14, -4.88, 24.39], [-3.93, -6.36, 23.57], [3.14, -6.34, 21.91], [0.71, -1.94, 21.07], [3.14, -5.14, 19.58], [-3.91, -6.35, 18.74], [-1.58, -7.85, 29.23], [0.78, -9.33, 28.46], [-1.58, -9.31, 26.88], [0.78, -10.79, 26.09], [-1.57, -7.83, 24.39], [0.79, -9.31, 23.57], [-1.57, -9.32, 21.79], [-3.83, -4.87, 21.04], [-1.57, -7.6, 19.61], [0.41, -9.33, 18.66]], "relaxed_positions_A": [[-1.57, -4.4, 6.61], [3.15, -7.12, 6.95], [0.0, -3.07, 8.99], [-1.57, -5.81, 9.41], [3.14, -7.67, 11.42], [0.0, -4.51, 11.82], [-0.03, -0.42, 13.86], [-1.57, -3.21, 14.15], [-0.03, -4.97, 16.3], [-0.07, -1.9, 16.5], [1.57, -4.4, 6.61], [-3.14, -7.12, 6.95], [-1.57, -8.97, 8.99], [1.57, -5.81, 9.41], [-3.14, -7.67, 11.42], [3.14, -4.51, 11.82], [-1.57, -6.36, 13.9], [1.6, -3.2, 14.29], [3.14, -5.02, 16.75], [-1.57, -7.68, 16.84], [0.0, -10.3, 6.61], [0.0, -7.12, 6.95], [1.57, -8.97, 8.99], [0.0, -11.72, 9.41], [0.0, -7.67, 11.42], [-3.14, -4.51, 11.82], [1.6, -6.32, 13.86], [-0.03, -9.1, 14.29], [-3.11, -4.97, 16.31], [1.64, -7.8, 16.5], [-1.58, -4.88, 29.34], [0.78, -6.36, 28.58], [-1.58, -6.34, 26.99], [0.78, -7.83, 26.2], [-1.57, -4.87, 24.5], [0.78, -6.35, 23.68], [-1.57, -6.34, 22.0], [0.82, -7.82, 21.19], [-1.57, -4.73, 19.27], [0.76, -6.31, 18.83], [3.13, -7.83, 29.34], [0.78, -3.41, 28.58], [-1.58, -3.39, 26.99], [0.78, -4.88, 26.2], [3.14, -7.82, 24.5], [0.78, -3.4, 23.68], [-1.57, -3.39, 21.98], [0.73, -4.86, 21.18], [-1.57, -1.98, 19.38], [1.05, -3.43, 18.75], [3.13, -4.88, 29.34], [-3.94, -6.36, 28.58], [3.13, -6.34, 26.99], [0.78, -1.92, 26.2], [3.14, -4.87, 24.5], [-3.93, -6.35, 23.68], [3.14, -6.33, 22.01], [0.75, -1.92, 21.19], [3.14, -4.99, 19.65], [-3.9, -6.31, 18.83], [-1.58, -7.83, 29.34], [0.78, -9.31, 28.58], [-1.58, -9.3, 26.99], [0.78, -10.78, 26.2], [-1.57, -7.82, 24.5], [0.78, -9.3, 23.68], [-1.57, -9.3, 21.99], [-3.88, -4.86, 21.18], [-1.57, -7.71, 19.68], [0.52, -9.33, 18.75]], "largest_force_eV_per_A": 0.046}, "run_times": ["structure search with the learned potential PET-MAD and D3 (70 atoms): 76 s on 16 vCPUs (AMD EPYC).", "r²SCAN+rVV10 relaxation of a slab in our DFT code, 3 runs (30 to 70 atoms): 22 to 169 s each on 16 vCPUs (AMD EPYC, Intel Xeon).", "r²SCAN+rVV10 single point of a slab in our DFT code, 3 runs (30 to 70 atoms): 8 to 89 s each on 16 vCPUs (AMD EPYC)."]}